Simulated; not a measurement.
{"formula": "NaAc2USe6", "space_group": "R3", "property": "orbital make-up of the electronic states", "method": {"name": "r²SCAN+rVV10, with Löwdin's projections of the states", "program": "our DFT code", "known_error": "In our tests on 61 crystals, our DFT code and VASP agreed within 0.05 eV on a centre and 1 point on a share nine times in ten, but another choice of orbitals often changes a share by 10 to 60% of itself, and typically moves a centre by 0.1 eV, or by 0.3 for an early metal's d and 0.7 for a metal's p."}, "notes": ["Our DFT code projects the states on free atoms' orbitals, made orthogonal by Löwdin's method, and our own script averages over energy, so counts and shares are approximate.", "A shell's centre is the mean energy of the middle 80% of its filled states, over all its element's atoms, and its marks are the means around their 10% and 90% points. Its count includes its share of the bonds, so a formally empty shell has one too.", "In reality the 5f states of U are much changed by spin–orbit coupling and by correlation, which are left out, so their figures are only a rough guide.", "The shares of the highest filled and the lowest empty state are means over any states that are degenerate with them. Those within 0.3 eV can differ, since a flatter band nearby can outweigh that state.", "The rest of the states lies in shells that aren't named, such as most elements' outer s, or in no orbital, as between the atoms. Most metals' empty p shells aren't projected on, so their neighbours' counts and shares take in part of that weight.", "The d shells of Ac and U are wide enough to take in part of the neighbours' states, so their weight in the filled states can be too high.", "The f shell of Ac is empty in the free atom, so its count is mixed in from other states, and its weight in the filled states depends much on the projection.", "These states are calculated without spin–orbit coupling, which would split Se 4p.", "The remaining notes are on the crystal's structure and ground state.", "A partly filled 5f shell has several states in r²SCAN, and a calculation can end in one that is up to 0.1 eV per atom above the lowest, with another gap and another ranking of the magnetic orders.", "The ground state's moments on uranium are the spins alone, without the orbital moments that spin–orbit coupling brings. The real moments on uranium, and their order, may be quite different, or they may vanish.", "r²SCAN puts the filled 5f levels of uranium too high and the empty ones too low, so the real gap may be much wider than r²SCAN's.", "With spin–orbit coupling a gap in r²SCAN+rVV10 is usually too narrow, so it needn't be nearer the real one than the gap without.", "r²SCAN+rVV10 can choose the wrong magnetic order, or give one to a crystal that really has none."], "caution": "The crystal's structure or ground state is in some doubt; see the notes after the results.", "values": {"filled_shells": {"Ac 6d": {"electrons_per_atom": 1.7, "centre_eV": null, "lower_mark_eV": null, "upper_mark_eV": -0.9}, "Ac 5f": {"electrons_per_atom": 0.4, "centre_eV": -2.54, "lower_mark_eV": -11.4, "upper_mark_eV": -0.5}, "U 6d": {"electrons_per_atom": 2.6, "centre_eV": null, "lower_mark_eV": null, "upper_mark_eV": -1.4}, "U 5f": {"electrons_per_atom": 2.8, "centre_eV": -0.6, "lower_mark_eV": -1.7, "upper_mark_eV": 0.0}, "Se 4p": {"electrons_per_atom": 4.5, "centre_eV": -1.58, "lower_mark_eV": -2.9, "upper_mark_eV": -0.5}}, "shares_within_0.3_eV_of_the_valence_band_top_percent": {"U 5f": 74, "Se 4p": 23, "Ac 6d": 1, "Ac 5f": 1, "the rest": 1}, "shares_within_0.3_eV_of_the_conduction_band_bottom_percent": {"U 5f": 67, "Se 4p": 23, "Ac 6d": 4, "Ac 5f": 2, "U 6d": 1, "the rest": 4}, "shares_of_the_highest_filled_state_percent": {"U 5f": 95, "Se 4p": 4}, "shares_of_the_lowest_empty_state_percent": {"U 5f": 73, "Se 4p": 16, "Ac 6d": 4, "Ac 5f": 2, "U 6d": 1, "the rest": 5}}, "structure": {"cell": {"a": 7.562, "c": 18.787}, "sites": [["Na", "3a", 0, 0, 0], ["Ac", "3a", 0, 0, 0.2146], ["Ac", "3a", 0, 0, 0.7246], ["U", "3a", 0, 0, 0.5091], ["Se", "9b", 0.0348, 0.7335, 0.5989], ["Se", "9b", 0.0619, 0.3318, 0.0985]], "relaxed_in": "r²SCAN+rVV10", "starting_structure": "a calculated one from the Alexandria database"}, "ground_state": {"method": "r²SCAN+rVV10", "program": "our DFT code", "energy_above_hull_meV_per_atom": 111, "magnetic_order": "antiferromagnetic"}, "notes_on_the_results": {"notes": ["Part of Ac 6d lies far down, among the s bands, which pull its lower mark down to −11.5 eV, and can pull its centre too, which comes out at −3.05 eV, so neither is given as a value.", "Part of U 6d lies far down, among the s bands, which pull its lower mark down to −11.7 eV, and can pull its centre too, which comes out at −3.69 eV, so neither is given as a value.", "Energies are from the valence-band top, and states are counted down to −12 eV, or −17 for Ac 6d, U 6d and Se 4p. A shell may have gaps between its marks, so its centre is a mean and needn't be a level. Weight in a distant band can pull a mark far out, and the centre too.", "The remaining notes are on the crystal's structure and ground state.", "The ground state's band edges weren't searched for again with spin–orbit coupling, so its gap with that may be too wide."]}, "run_times": {"this_property": ["Our DFT code, r²SCAN+rVV10 single point with density of states (20 atoms, 4×4×4 k-mesh, 9×9×9 k-mesh for the density of states, spin-polarised): 11 min on 16 vCPUs (Intel Xeon)."]}}